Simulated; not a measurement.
{"material": "Pd₃B on InAlAs₂(110)", "family": "metallic compounds on III–V and II–VI semiconductors", "design": {"semiconductor": "InAlAs2", "face": "(110)", "contact": "Pd3B"}, "name": "Pd₃B on InAlAs₂(110)", "semiconductor": "InAlAs2", "semiconductor_face": "(110)", "contact": "Pd3B", "contact_structure": "relaxed from COD 1511295", "contact_space_group": "Pnma", "spin": "none, so any magnetic order is left out", "terminating_element": null, "segregated_element": null, "method": "Periodic cells of alternating semiconductor and contact, each with two interfaces and its own orientation of the contact, which takes the strain. The learned potential PET-MAD chose each cell's endings and arrangement. Our DFT code then relaxed all but the semiconductor's middle in r²SCAN (with that build's own PAW datasets, at 480 eV). That build's own runs of the bulk crystals set its energies and levels against tables of the crystals' lattices, energies of formation and HSE06 band edges. Those tables and the comparison with measurements were made beforehand, with older builds of our DFT code. A barrier joins r²SCAN's Fermi level to the bulk's HSE06 band edges through the electrostatic potential in that middle, with spin–orbit coupling in the valence edge. It and the interface energy are means of the cell's two interfaces. The interface energy is against the bulk semiconductor and the strained contact, whose strain energy is the learned potential's, at the chemical potentials given, which are in the middle of any range that is left free, and against the pure element for any added atoms. That with no reservoir has each cell at the potentials that favour it least, of those that the two crystals allow with the difference between the two mixed elements held as given. A relaxation has settled once its forces are under 0.12 eV/Å and the next step promises under 0.03 eV, or once they are under 0.35 eV/Å and two steps have gained under 0.03 eV.", "check_against_measurements": {"summary": "This method failed its comparison with measurements on such contacts. Against 47 published barriers of cleanly laid contacts on III–V crystals, nearly all pure metals and two on an antimony-covered face, it was 0.30 eV off (root mean square), and 0.19 eV too low on average. The difference between two contacts on one crystal was 0.22 eV off, which is worse than the 0.17 eV of predicting none, though the difference between two semiconductors under one metal did beat that. These compounds, the ordered alloys and interface energies are unchecked. So these values are this method's, and aren't known to be a real contact's.", "properties": {}}, "notes": ["arsenic's chemical potential is against its layers as r²SCAN relaxed them, which lie much further apart than in grey arsenic", "every interface is clean and at 0 K; the search lets the outer 3 to 4 Å of each crystal mix, which for a reactive metal can take up most or all of the contact, as that may be only 11 Å thick", "the search is short and can miss the lowest arrangement, and the barriers have no image lowering or band bending", "the k-mesh is shifted to leave out the zone's centre, so states at a band's very edge aren't sampled; a negative barrier means that the Fermi level lies in the band, and its size is rough", "VASP supplied the band edges' small steps from the k-mesh to the true extrema, and the spin–orbit shift", "the two mixed elements' chemical potentials differ as the energies of formation of InAs and AlAs do, or as nearly as the contact allows", "InAlAs₂ is an ordered crystal, which stands for the alloy with equal parts"], "caution": "Some of these results are doubtful; see the notes after them.", "electron_barrier_eV": 0.58, "hole_barrier_eV": 0.78, "hse06_band_gap_eV": 1.36, "interface_energy_J_per_m2": 0.3, "interface_energy_with_no_reservoir_J_per_m2": 0.56, "values_are": "means over the cells", "cells_without_a_result": 0, "barrier_standard_error_eV": 0.14, "barrier_standard_error_is": "from the 0.14 eV by which such a contact's cells usually scatter", "chemical_potentials_against_the_elements_eV": {"In": -0.37, "Al": -0.85, "As": -0.37, "Pd": -0.18, "B": -0.55}, "cells": [{"contact_face": "(100)", "contact_strains_percent": [4.9, -5.4], "area_angstrom2": 73.6, "formula": "Al21As39B15In18Pd58", "electron_barrier_eV": 0.58, "hole_barrier_eV": 0.78, "interface_energy_J_per_m2": 0.3, "rough_electron_barriers_at_the_semiconductors_upper_and_lower_faces_from_the_field_in_its_middle_eV": [0.7, 0.46], "k_mesh": [4, 4, 1], "largest_force_eV_per_angstrom": 0.06, "relaxation_settled": true, "thickest_mixed_layer_angstrom": 2.8, "contact_atoms": 73, "contact_atoms_over_3.6_angstrom_from_the_semiconductors": 34, "structure_from_the_learned_potential": {"lattice_angstrom": [[4.156, 5.901, 0.0], [-8.311, 5.901, 0.0], [0.993, -3.401, 39.072]], "species": ["Pd", "Pd", "Pd", "Pd", "B", "B", "Pd", "Pd", "Pd", "Pd", "B", "Pd", "Pd", "Al", "Pd", "Pd", "Pd", "Pd", "As", "Al", "Al", "Pd", "Pd", "As", "Pd", "As", "As", "As", "In", "As", "In", "In", "Al", "Al", "Al", "As", "As", "As", "As", "As", "As", "In", "In", "In", "Al", "As", "Al", "As", "Al", "As", "As", "As", "As", "In", "In", "In", "Al", "As", "Al", "As", "Al", "As", "As", "As", "As", "In", "In", "In", "Al", "As", "Al", "As", "Al", "As", "As", "As", "As", "In", "In", "In", "Al", "Al", "Al", "As", "As", "As", "As", "As", "As", "In", "In", "In", "As", "Pd", "Pd", "Al", "As", "Pd", "Al", "Pd", "Pd", "Pd", "As", "Pd", "Pd", "Pd", "Al", "B", "Pd", "Pd", "B", "Pd", "Pd", "B", "B", "Pd", "Pd", "Pd", "Pd", "Pd", "Pd", "Pd", "Pd", "B", "B", "Pd", "Pd", "Pd", "Pd", "B", "B", "Pd", "Pd", "Pd", "Pd", "Pd", "Pd", "Pd", "Pd", "B", "B", "Pd", "Pd", "Pd", "Pd", "B", "B", "Pd", "Pd", "Pd", "Pd"], "cartesian_positions_angstrom": [[0.646, 3.595, -15.637], [2.116, 5.822, -15.446], [-3.514, 6.622, -15.344], [-2.002, 8.76, -15.269], [-3.891, 4.006, -14.943], [-0.189, 1.062, -14.995], [-4.797, 9.169, -14.552], [-0.491, 5.999, -14.54], [-5.515, 5.161, -14.115], [-1.425, 2.566, -14.146], [-2.119, 7.235, -13.823], [-6.997, 7.577, -13.617], [-0.055, 8.463, -13.253], [1.204, 4.31, -13.422], [-2.663, 4.852, -13.299], [3.144, 6.043, -12.989], [-4.229, 7.087, -12.697], [-2.558, 9.268, -12.328], [-2.23, 1.97, -11.915], [-4.69, 4.775, -11.764], [-3.575, 11.237, -11.338], [0.411, 5.933, -11.721], [-5.399, 9.52, -11.771], [-1.894, 6.845, -11.697], [0.037, 3.016, -11.496], [-6.171, 7.218, -11.226], [0.048, 4.78, -9.471], [-4.088, 10.416, -9.098], [-2.068, 8.753, -9.504], [-4.15, 4.481, -9.352], [-1.97, 3.056, -9.347], [2.006, 3.119, -9.117], [-4.145, 5.865, -7.297], [-4.157, 11.868, -7.164], [-0.006, 5.919, -7.265], [-2.088, 7.23, -7.337], [2.084, 7.278, -7.323], [-6.216, 7.226, -7.243], [-4.156, 4.554, -5.194], [-4.156, 10.455, -5.194], [-0.0, 4.554, -5.194], [-2.078, 8.852, -5.194], [2.078, 2.951, -5.194], [-2.078, 2.951, -5.194], [-4.156, 5.901, -3.117], [-2.078, 7.249, -3.117], [4.156, 5.901, -3.117], [-6.233, 7.249, -3.117], [-0.0, 5.901, -3.117], [2.078, 7.249, -3.117], [-4.156, 4.554, -1.039], [-4.156, 10.455, -1.039], [-0.0, 4.554, -1.039], [-2.078, 8.852, -1.039], [2.078, 2.951, -1.039], [-2.078, 2.951, -1.039], [-4.156, 5.901, 1.039], [-2.078, 7.249, 1.039], [4.156, 5.901, 1.039], [-6.233, 7.249, 1.039], [-0.0, 5.901, 1.039], [2.078, 7.249, 1.039], [-4.156, 4.554, 3.117], [-4.156, 10.455, 3.117], [-0.0, 4.554, 3.117], [-2.078, 8.852, 3.117], [-6.233, 8.852, 3.117], [-2.078, 2.951, 3.117], [-4.156, 5.901, 5.194], [-2.078, 7.249, 5.194], [4.156, 5.901, 5.194], [-6.233, 7.249, 5.194], [0.0, 5.901, 5.194], [2.078, 7.249, 5.194], [-0.004, 4.555, 7.238], [-4.156, 10.413, 7.253], [-4.16, 4.54, 7.254], [-2.085, 2.968, 7.249], [-6.242, 8.831, 7.29], [-2.077, 8.806, 7.357], [-0.04, 5.972, 9.243], [-4.192, 11.768, 9.299], [-4.088, 5.86, 9.329], [-6.219, 7.124, 9.308], [2.08, 7.262, 9.318], [-2.095, 7.32, 9.577], [0.05, 4.337, 11.126], [-4.178, 4.499, 11.394], [-4.231, 10.481, 11.422], [-6.153, 8.654, 11.406], [-2.191, 2.768, 11.572], [-2.139, 8.791, 11.94], [0.714, 6.171, 12.6], [3.165, 6.474, 12.969], [-1.193, 4.664, 13.469], [-3.631, 5.611, 13.55], [-5.774, 7.199, 13.661], [-0.702, 7.633, 14.01], [-4.248, 10.355, 14.034], [-3.362, 8.018, 14.365], [-5.851, 4.392, 14.49], [1.316, 5.445, 14.876], [-1.813, 1.922, 14.879], [-7.561, 6.6, 15.285], [-3.133, 3.958, 15.397], [-5.856, 8.847, 15.49], [-1.369, 5.799, 15.674], [-1.475, 8.613, 15.772], [-0.337, 3.377, 16.078], [-4.591, 6.258, 16.097], [3.035, 5.109, 16.141], [-3.574, 9.967, 16.608], [0.334, 7.383, 16.634], [1.168, 2.157, 17.091], [-3.156, 5.202, 17.223], [-2.501, 7.545, 17.286], [-1.125, 0.999, 17.275], [-5.134, 3.918, 17.458], [1.595, 4.666, 17.55], [-5.145, 8.257, 18.202], [-0.976, 5.476, 18.232], [-6.774, 6.186, 18.094], [-2.5, 3.328, 18.203], [-2.889, 9.597, 18.637], [1.069, 6.589, 18.58], [-3.724, 5.776, 19.099], [0.341, 2.731, 18.967], [-4.634, 10.709, 19.353], [-0.466, 7.868, 19.456], [-5.498, 6.827, 19.789], [-1.236, 4.009, 19.838], [-3.145, 8.187, 20.194], [0.9, 5.146, 20.235], [-5.824, 4.48, 20.179], [-1.731, 1.382, 20.09], [-7.426, 6.651, 20.857], [-3.118, 3.694, 20.929], [-5.867, 8.768, 20.912], [-1.707, 5.922, 21.102], [-1.314, 8.264, 21.407], [2.855, 5.394, 21.292], [-4.533, 6.377, 21.74], [-0.482, 3.349, 21.755], [-3.807, 10.111, 22.094], [0.414, 7.189, 22.206], [1.161, 2.156, 22.503], [-3.006, 5.069, 22.641], [-2.525, 7.735, 23.164], [1.602, 4.68, 22.963], [-5.076, 3.902, 22.831], [-1.049, 0.954, 22.874]]}, "structure_relaxed_in_r2scan": {"lattice_angstrom": [[4.156, 5.901, 0.0], [-8.311, 5.901, 0.0], [1.048, -3.424, 39.115]], "species": ["Pd", "Pd", "Pd", "Pd", "B", "B", "Pd", "Pd", "Pd", "Pd", "B", "Pd", "Pd", "Al", "Pd", "Pd", "Pd", "Pd", "As", "Al", "Al", "Pd", "Pd", "As", "Pd", "As", "As", "As", "In", "As", "In", "In", "Al", "Al", "Al", "As", "As", "As", "As", "As", "As", "In", "In", "In", "Al", "As", "Al", "As", "Al", "As", "As", "As", "As", "In", "In", "In", "Al", "As", "Al", "As", "Al", "As", "As", "As", "As", "In", "In", "In", "Al", "As", "Al", "As", "Al", "As", "As", "As", "As", "In", "In", "In", "Al", "Al", "Al", "As", "As", "As", "As", "As", "As", "In", "In", "In", "As", "Pd", "Pd", "Al", "As", "Pd", "Al", "Pd", "Pd", "Pd", "As", "Pd", "Pd", "Pd", "Al", "B", "Pd", "Pd", "B", "Pd", "Pd", "B", "B", "Pd", "Pd", "Pd", "Pd", "Pd", "Pd", "Pd", "Pd", "B", "B", "Pd", "Pd", "Pd", "Pd", "B", "B", "Pd", "Pd", "Pd", "Pd", "Pd", "Pd", "Pd", "Pd", "B", "B", "Pd", "Pd", "Pd", "Pd", "B", "B", "Pd", "Pd", "Pd", "Pd"], "cartesian_positions_angstrom": [[0.562, 3.692, -15.575], [2.067, 5.907, -15.538], [-3.61, 6.726, -15.55], [-2.006, 8.786, -15.238], [-3.997, 4.026, -14.985], [0.07, 1.222, -15.115], [-4.827, 9.2, -14.628], [-0.495, 6.157, -14.559], [-5.519, 5.326, -14.266], [-1.458, 2.464, -14.226], [-2.304, 7.091, -13.98], [-6.946, 7.773, -13.55], [-0.051, 8.535, -13.15], [1.264, 4.551, -13.421], [-2.698, 4.906, -13.514], [3.532, 5.868, -13.276], [-4.082, 7.181, -12.732], [-2.74, 9.643, -12.629], [-2.088, 1.699, -12.022], [-4.695, 4.869, -11.869], [-3.69, 11.334, -11.176], [0.163, 6.077, -11.684], [-5.444, 9.544, -11.797], [-1.868, 7.486, -11.674], [-0.131, 3.252, -11.634], [-6.136, 7.164, -11.259], [0.001, 4.769, -9.493], [-4.112, 10.326, -9.033], [-2.009, 8.755, -9.263], [-4.126, 4.486, -9.434], [-1.982, 2.978, -9.49], [1.955, 3.068, -9.195], [-4.168, 5.831, -7.327], [-4.164, 11.869, -7.169], [0.029, 5.899, -7.279], [-2.084, 7.154, -7.226], [2.088, 7.299, -7.347], [-6.222, 7.231, -7.255], [-4.156, 4.554, -5.194], [-4.156, 10.455, -5.194], [0.0, 4.554, -5.194], [-2.078, 8.852, -5.194], [2.078, 2.951, -5.194], [-2.078, 2.951, -5.194], [-4.156, 5.901, -3.117], [-2.078, 7.249, -3.117], [4.156, 5.901, -3.117], [-6.233, 7.249, -3.117], [0.0, 5.901, -3.117], [2.078, 7.249, -3.117], [-4.156, 4.554, -1.039], [-4.156, 10.455, -1.039], [0.0, 4.554, -1.039], [-2.078, 8.852, -1.039], [2.078, 2.951, -1.039], [-2.078, 2.951, -1.039], [-4.156, 5.901, 1.039], [-2.078, 7.249, 1.039], [4.156, 5.901, 1.039], [-6.233, 7.249, 1.039], [0.0, 5.901, 1.039], [2.078, 7.249, 1.039], [-4.156, 4.554, 3.117], [-4.156, 10.455, 3.117], [0.0, 4.554, 3.117], [-2.078, 8.852, 3.117], [-6.233, 8.852, 3.117], [-2.078, 2.951, 3.117], [-4.156, 5.901, 5.194], [-2.078, 7.249, 5.194], [4.156, 5.901, 5.194], [-6.233, 7.249, 5.194], [0.0, 5.901, 5.194], [2.078, 7.249, 5.194], [-0.004, 4.549, 7.24], [-4.156, 10.405, 7.239], [-4.161, 4.537, 7.253], [-2.086, 2.962, 7.254], [-6.242, 8.826, 7.296], [-2.075, 8.795, 7.372], [-0.063, 5.943, 9.271], [-4.203, 11.749, 9.296], [-4.1, 5.859, 9.337], [-6.235, 7.118, 9.298], [2.066, 7.245, 9.307], [-2.104, 7.321, 9.585], [0.058, 4.293, 11.156], [-4.186, 4.529, 11.415], [-4.248, 10.445, 11.385], [-6.154, 8.608, 11.429], [-2.234, 2.773, 11.542], [-2.134, 8.821, 11.956], [0.656, 6.17, 12.584], [3.145, 6.433, 12.904], [-1.187, 4.544, 13.479], [-3.613, 5.625, 13.596], [-5.794, 7.163, 13.68], [-0.813, 7.504, 14.054], [-4.264, 10.365, 14.059], [-3.414, 8.04, 14.355], [-5.862, 4.366, 14.505], [1.326, 5.434, 14.846], [-1.829, 1.953, 14.775], [-7.612, 6.567, 15.31], [-3.124, 3.979, 15.424], [-5.871, 8.847, 15.495], [-1.258, 5.68, 15.752], [-1.401, 8.608, 15.764], [-0.327, 3.321, 16.052], [-4.63, 6.268, 16.137], [3.056, 5.198, 16.144], [-3.6, 9.961, 16.621], [0.348, 7.385, 16.621], [1.171, 2.188, 17.102], [-3.152, 5.251, 17.201], [-2.479, 7.516, 17.248], [-1.124, 1.026, 17.378], [-5.162, 3.918, 17.447], [1.566, 4.703, 17.496], [-5.147, 8.298, 18.198], [-0.972, 5.472, 18.308], [-6.758, 6.217, 18.106], [-2.524, 3.37, 18.19], [-2.911, 9.586, 18.617], [1.126, 6.613, 18.578], [-3.784, 5.808, 19.074], [0.369, 2.778, 18.996], [-4.614, 10.74, 19.33], [-0.448, 7.871, 19.418], [-5.509, 6.899, 19.788], [-1.257, 3.967, 19.854], [-3.138, 8.165, 20.172], [1.004, 5.185, 20.216], [-5.839, 4.452, 20.16], [-1.716, 1.474, 20.127], [-7.396, 6.673, 20.878], [-3.172, 3.752, 20.926], [-5.853, 8.808, 20.92], [-1.668, 5.898, 21.062], [-1.274, 8.358, 21.359], [2.906, 5.488, 21.291], [-4.588, 6.372, 21.739], [-0.42, 3.413, 21.776], [-3.782, 10.152, 22.067], [0.396, 7.202, 22.159], [1.182, 2.156, 22.53], [-2.98, 5.197, 22.615], [-2.532, 7.707, 23.058], [1.645, 4.758, 22.968], [-5.186, 3.947, 22.873], [-1.013, 1.026, 22.884]]}}], "notes_on_the_results": {"notes": ["in its cell the two crystals have mixed, so the interface isn't abrupt: the barrier there is that of the mixed layer found, and not of the contact's own crystal and face, and the interface energy includes the heat of that reaction, as far as this thin cell and short search let it go", "the search could add or remove atoms at the chemical potentials given, as if from a reservoir, and the interface energy includes what that gained; had the two crystals been their only source, with pure elements left over or the alloy's proportions shifted, the same cells would give 0.56 J/m², or less if those elements reacted in turn"]}, "run_times": ["structure search with the learned potential PET-MAD (151 atoms): 580 s on 16 vCPUs (Intel Xeon).", "r²SCAN relaxation of a contact's cell in our DFT code (151 atoms): 279 s on 16 vCPUs (AMD EPYC).", "r²SCAN single point of a contact's cell in our DFT code (151 atoms): 102 s on 32 vCPUs (AMD EPYC).", "r²SCAN single point of the bulk semiconductor in our DFT code (4 atoms): 5 s on 16 vCPUs (AMD EPYC).", "r²SCAN single points of the bulk references in our DFT code, 6 runs (1 to 16 atoms): 3 to 21 s each on 8 vCPUs (AMD EPYC, Intel Xeon).", "r²SCAN single points of the bulk references in our DFT code (1 atoms): 5 s on 16 vCPUs (AMD EPYC)."]}